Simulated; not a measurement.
{"formula": "La6FeBr10", "space_group": "P4_1", "property": "refractive index and optical absorption", "method": {"name": "r²SCAN+rVV10 by independent particles, moved to HSE06's gap, without excitons, local fields, phonons or spin–orbit coupling", "program": "dft", "known_error": "In our tests on 54 crystals with direct gaps over 1.2 eV, it missed the refractive index measured below the gap by 3% on average, while Abbe numbers were about a quarter too high, and absorption near the edge was often only half the measured."}, "notes": ["r²SCAN+rVV10 misplaces the f levels of La, so the transitions from or to them are unreliable.", "The onsets share the error of HSE06's gap. In our tests on eight compounds of Cr, Fe, Co or Ni without moments, HSE06's gap was always wider than the measured one, by 0.5 to 2.3 eV, about as much as it lay above plain r²SCAN's."], "caution": "Some of these results are doubtful; see the notes after them.", "values": {"refractive_index_at_long_wavelengths": 2.62, "electronic_permittivity": 6.88, "refractive_index_at_589_nm": 2.76, "refractive_index_at_589_nm_by_polarisation": {"across c": 2.7, "along c": 2.88}, "birefringence_at_long_wavelengths": 0.027, "birefringence_at_589_nm": 0.182, "abbe_number": null, "onset_of_direct_absorption_at_1_per_μm_eV": 1.31, "onset_above_band_gap_eV": 0.07, "onset_of_direct_absorption_at_10_per_μm_eV": 1.9, "direct_absorption_at_589_nm_per_μm": 11, "efficiency_of_an_ideal_solar_cell_0.5_μm_thick_by_direct_absorption_percent": 31.2}, "structure": {"cell": {"a": 8.277, "c": 29.835}, "sites": [["La", "4a", 0.0953, 0.3001, 0], ["La", "4a", 0.1201, 0.3496, 0.8713], ["La", "4a", 0.1965, 0.3922, 0.4856], ["La", "4a", 0.2131, 0.3119, 0.3577], ["La", "4a", 0.2052, 0.7365, 0.9304], ["La", "4a", 0.2353, 0.2983, 0.6618], ["Fe", "4a", 0.0483, 0.5046, 0.43], ["Br", "4a", 0.0044, 0.0265, 0.6318], ["Br", "4a", -0.0021, 0.5256, 0.0776], ["Br", "4a", 0.0401, 0.9047, 0.0059], ["Br", "4a", 0.1393, 0.6173, 0.1863], ["Br", "4a", 0.1407, 0.6765, 0.8233], ["Br", "4a", 0.1512, 0.6672, 0.6879], ["Br", "4a", 0.1887, 0.6507, 0.3161], ["Br", "4a", 0.242, 0.2757, 0.7653], ["Br", "4a", 0.3716, 0.5593, 0.0079], ["Br", "4a", 0.4666, 0.5044, 0.8818]], "relaxed_in": "r²SCAN+rVV10", "starting_structure": "a measured one from the Crystallography Open Database"}, "ground_state": {"method": "r²SCAN+rVV10", "program": "dft", "energy_above_hull_meV_per_atom": 0, "magnetic_order": "none"}, "notes_on_the_results": {"notes": ["Every transition is moved up by 0.41 eV, which makes the least direct gap 1.24 eV, as in HSE06. That is also its band gap.", "The transition across r²SCAN+rVV10's least direct gap, at M, is forbidden or nearly so: its Kane energy 2|p|²/m is under 0.01 eV. The first transition at that point whose mean Kane energy is 1 eV or more lies 1.61 eV higher.", "The polarisations' onsets lie close together: their spread, from where one reaches 1 per μm to where all do, is 0.01 eV.", "Up to 8 eV, the mean ε₂, smoothed by 0.1 eV, has peaks of 3.8 at 2.4 eV, 5.0 at 2.9 eV, 4.9 at 4.0 eV and 6.3 at 7.3 eV.", "Light of 589 nm lies above the direct gap, so the index there is the real part of a complex one, which we haven't tested and which can change fast with the wavelength. The mean index doesn't rise from 656 nm to 486, where it is 2.86 and 2.62, so it has no Abbe number.", "Sunlight (AM1.5G) offers 38.0 mA/cm² above the band gap of 1.24 eV, of which a film 500 nm thick on a mirror, with no reflection at its front, absorbs 35.8. With only the radiative loss of a perfect absorber with that gap, a film's efficiency would be 31.2%.", "If this gap lies between the filled and the empty d levels of Fe, HSE06 may overstate it, since in pyrite it sets such levels over 1 eV farther apart than GW does (Zhang and Jiang, 2021, Front. Chem. 9, 747972). The onsets would then be too high, and the index too low.", "The remaining notes are on the crystal's structure and ground state.", "Learned potentials relaxed some other structures of this formula and put them higher, and DFT didn't calculate them, so one may still be lower.", "At its size, the gap in r²SCAN+rVV10 is typically 20 to 40% too narrow, by our tests, and can be under half the real one."]}, "run_times": {"this_property": ["HSE06 single point, 2 runs (68 atoms, 4 k-points): 65 s to 1.9 min each on 32 vCPUs (Intel Xeon).", "r²SCAN+rVV10 single point with independent-particle optics (68 atoms, 18 k-points, 967 bands, k·p interpolation between the k-points): 5.8 min on 16 vCPUs (AMD EPYC).", "r²SCAN+rVV10 single point with independent-particle optics (68 atoms, 18 k-points, 1 k-point for the optics, 413 empty bands): 3.8 min on 16 vCPUs (AMD EPYC).", "Together these used 4.2 vCPU-hours."]}}